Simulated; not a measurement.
{"material": "Pm-3m RuAl(110) on Pm-3m FeNi₃(110)", "family": "joints between two conductors", "design": {"substrate": "FeNi3", "film": "RuAl", "fit": 1}, "method": "One abrupt interface between two stoichiometric slabs in vacuum, at 0 K, with the film strained to the substrate. Each crystal was relaxed beforehand in r²SCAN+rVV10 in VASP. The learned potential PET-MAD ranked its faces and endings, and with D3 chose the arrangement, and but for a ferromagnet set the film's thinning and inner displacements and each slab's far face, which DFT holds as they are. r²SCAN+rVV10 in our DFT code (PAW, 480 eV, dipole correction) relaxed up to 6 Å on each side of the interface, and the same atoms of each slab alone, for up to three pairs of endings. The values are those of the pair with the highest work of separation less what its two cuts cost in the potential.", "check_against_measurements": {"summary": "The works were compared with published values for 30 pairs. The 6 pairs of solid elements, whose values rest on estimated surface energies, were 0.27 J/m² off (root mean square), but the 24 of a metal on a carbide, nitride or boride, mostly measured as liquid drops and then raised by 28% (the median by which the solid metals' calculated surface energies exceed their liquids' measured surface tensions), were 1.3 J/m² too high on average, and their differences hardly beat predicting none (1.15 against 1.26 J/m²). The work functions of 41 faces, nearly all of elements, were 0.31 eV off, and 0.11 eV too low on average. Works between other compounds, and the distance, are unchecked. About a fifth of the library was added after this comparison: most of its magnets, ordered alloys and semimetals, every crystal of over 24 atoms, and those with Pr, Nd or a noble gas.", "properties": {"work of separation": {"bar": "missed, with an error in a change of 1.18 J/m², against a bar of 0.45 and 1.44 for predicting no change", "least_change_taken_as_resolved": "1.45 J/m²"}, "contact potential": {"bar": "missed, with an error in a change of 0.41 eV, against a bar of 0.30 and 0.82 for predicting no change", "least_change_taken_as_resolved": "0.45 eV"}}}, "known_limit": "Where a line on other endings gives only their values, their warnings weren't printed. Such an ending may have a field, charge in its bands, next to no gap or rearranged atoms, as about half of those in a test of junctions did.", "warnings": ["Nothing tests whether the two crystals would react, or whether this interface could be grown. Other faces, endings or oxygen contents can give very different values."], "substrate": {"formula": "FeNi3", "space_group": "Pm-3m", "lattice_lengths_A": [3.505, 3.505, 3.505], "face": "(110)", "cells_in_the_ending": 1, "outer_planes_before_relaxing": "Ni₂, FeNi at 1.2 Å, Ni₂ at 2.5 Å", "bare_work_function_eV": 4.44}, "film": {"formula": "RuAl", "space_group": "Pm-3m", "lattice_lengths_A": [2.979, 2.979, 2.979], "face": "(110)", "cells_in_the_ending": 1, "outer_planes_before_relaxing": "RuAl, RuAl at 2.1 Å", "bare_work_function_eV": 4.89}, "fit": "3 cells of RuAl(110) on 2 of FeNi₃(110), with [1-11] along [1-10], in 34.7 Å² and 76 atoms; the film is strained by −3.9% and −3.9% in the plane and +2.9% along its normal", "values": {"work_of_separation_J_per_m2": 4.23, "shortest_distance_across_A": 2.34, "contact_potential_eV": 0.46}, "standard_errors": {}, "definitions": {"work_of_separation_J_per_m2": "The energy to part the interface into two relaxed slabs, with the film still strained.", "shortest_distance_across_A": "The shortest distance between an atom of the substrate and one of the film.", "contact_potential_eV": "The film's work function less the substrate's, on the bare faces that join."}, "search": ["the learned potential PET-MAD, with D3's dispersion, relaxed 32 placings of 2 pairs of endings, and has a work of separation of 4.47 J/m² for this one", "FeNi₃ ends, before relaxing and in one cell of its face, in Ni₂, FeNi at 1.2 Å, Ni₂ at 2.5 Å", "RuAl ends, before relaxing and in one cell of its face, in RuAl, RuAl at 2.1 Å", "the potential has no spin, and was given Cr in place of Fe", "in the search, ferromagnetic FeNi₃ kept its bulk's structure throughout"], "other_endings": ["in the same DFT with FeNi₃ ending in FeNi, Ni₂ at 1.2 Å, FeNi at 2.5 Å, which ranks 0.43 J/m² behind: contact potential +0.76 eV and work of separation 3.81 J/m²"], "bonding": "shortest distance across 2.34 Å (Ru–Ni, the film's atom first); contacts within 1.17 times their covalent radii and 0.7 Å of both atoms' shortest: Ru–Ni 23.0 per nm² at 2.34–2.82 Å, Al–Ni 17.3 per nm² at 2.34–2.81 Å, Ru–Fe 2.9 per nm² at 2.90 Å", "structure": {"cell_A": [[0.0, 4.956, 0.0], [-7.009, 0.0, 0.0], [0.0, 0.0, 38.4]], "symbols": "Fe Ni Ni Ni Fe Ni Ni Ni Fe Ni Ni Ni Fe Ni Ni Ni Fe Ni Ni Ni Fe Ni Ni Ni Fe Ni Ni Ni Fe Ni Ni Ni Fe Ni Ni Ni Fe Ni Ni Ni Ru Al Ru Al Ru Al Ru Al Ru Al Ru Al Ru Al Ru Al Ru Al Ru Al Ru Al Ru Al Ru Al Ru Al Ru Al Ru Al Ru Al Ru Al", "substrate_atoms": 40, "positions_from_the_learned_potential_A": [[-3.5, 2.48, 7.22], [-3.5, 4.96, 7.22], [-1.75, 3.72, 8.45], [-1.75, 1.24, 8.45], [-3.5, 0.0, 9.69], [-3.5, 2.48, 9.69], [-1.75, 1.24, 10.93], [-1.75, 3.72, 10.93], [-3.5, 2.48, 12.17], [-3.5, 0.0, 12.17], [-1.75, 3.72, 13.41], [-1.75, 1.24, 13.41], [-3.5, 0.0, 14.65], [-3.5, 2.48, 14.65], [-1.75, 1.24, 15.89], [-1.75, 3.72, 15.89], [-3.5, 2.48, 17.13], [-3.5, 0.0, 17.13], [-1.75, 3.72, 18.37], [-1.75, 1.24, 18.37], [0.0, 2.48, 7.22], [0.0, 4.96, 7.22], [-5.26, 3.72, 8.45], [-5.26, 1.24, 8.45], [0.0, 0.0, 9.69], [0.0, 2.48, 9.69], [-5.26, 1.24, 10.93], [-5.26, 3.72, 10.93], [0.0, 2.48, 12.17], [0.0, 0.0, 12.17], [-5.26, 3.72, 13.41], [-5.26, 1.24, 13.41], [0.0, 0.0, 14.65], [0.0, 2.48, 14.65], [-5.26, 1.24, 15.89], [-5.26, 3.72, 15.89], [0.0, 2.48, 17.13], [0.0, 0.0, 17.13], [-5.26, 3.72, 18.37], [-5.26, 1.24, 18.37], [-1.18, 0.81, 31.18], [-3.51, 4.94, 31.16], [-2.35, 4.11, 29.02], [-2.35, 1.64, 29.04], [-1.18, 0.81, 26.89], [-3.51, 4.94, 26.87], [-2.33, 4.1, 24.74], [-2.33, 1.62, 24.73], [-1.16, 0.81, 22.51], [-3.51, 4.94, 22.72], [-2.44, 4.26, 20.49], [-2.34, 1.8, 20.53], [-3.51, 2.46, 31.18], [-5.85, 1.63, 31.16], [-4.68, 0.81, 29.02], [-4.68, 3.29, 29.04], [-3.51, 2.46, 26.89], [-5.85, 1.64, 26.87], [-4.7, 0.82, 24.74], [-4.69, 3.3, 24.73], [-3.51, 2.46, 22.62], [-5.86, 1.64, 22.52], [-4.59, 0.66, 20.48], [-4.68, 3.12, 20.54], [-5.85, 4.11, 31.18], [-1.18, 3.29, 31.16], [-0.01, 2.46, 29.02], [-0.01, 4.94, 29.04], [-5.85, 4.12, 26.89], [-1.18, 3.29, 26.87], [-0.01, 2.46, 24.69], [-0.01, 4.94, 24.71], [-5.87, 4.11, 22.51], [-1.16, 3.28, 22.52], [-0.0, 2.47, 19.96], [-0.01, 4.95, 20.22]], "relaxed_positions_A": [[-3.5, 2.48, 7.22], [-3.5, 4.96, 7.22], [-1.75, 3.72, 8.45], [-1.75, 1.24, 8.45], [-3.5, 0.0, 9.69], [-3.5, 2.48, 9.69], [-1.75, 1.24, 10.93], [-1.75, 3.72, 10.93], [-3.5, 2.48, 12.17], [-3.5, 0.0, 12.17], [-1.75, 3.72, 13.41], [-1.75, 1.24, 13.41], [-3.5, -0.0, 14.69], [-3.5, 2.48, 14.66], [-1.76, 1.25, 15.89], [-1.77, 3.72, 15.88], [-3.51, 2.48, 17.26], [-3.51, -0.0, 17.18], [-1.66, 3.62, 18.29], [-1.7, 1.11, 18.35], [0.0, 2.48, 7.22], [0.0, 4.96, 7.22], [-5.26, 3.72, 8.45], [-5.26, 1.24, 8.45], [0.0, 0.0, 9.69], [0.0, 2.48, 9.69], [-5.26, 1.24, 10.93], [-5.26, 3.72, 10.93], [0.0, 2.48, 12.17], [0.0, 0.0, 12.17], [-5.26, 3.72, 13.41], [-5.25, 1.24, 13.41], [-0.0, 0.0, 14.66], [-0.0, 2.48, 14.65], [-5.24, 1.24, 15.88], [-5.24, 3.7, 15.89], [0.0, 2.48, 17.15], [0.0, -0.0, 17.09], [-5.31, 3.84, 18.35], [-5.35, 1.33, 18.29], [-1.18, 0.81, 31.17], [-3.51, 4.94, 31.14], [-2.35, 4.11, 29.0], [-2.35, 1.64, 29.02], [-1.18, 0.81, 26.87], [-3.51, 4.94, 26.85], [-2.33, 4.09, 24.71], [-2.33, 1.61, 24.69], [-1.15, 0.79, 22.46], [-3.51, 4.94, 22.67], [-2.44, 4.28, 20.4], [-2.34, 1.81, 20.48], [-3.51, 2.46, 31.17], [-5.85, 1.63, 31.14], [-4.68, 0.81, 29.0], [-4.68, 3.29, 29.02], [-3.51, 2.46, 26.87], [-5.85, 1.64, 26.85], [-4.7, 0.83, 24.71], [-4.69, 3.31, 24.69], [-3.51, 2.47, 22.57], [-5.86, 1.66, 22.47], [-4.59, 0.66, 20.4], [-4.68, 3.12, 20.48], [-5.85, 4.11, 31.17], [-1.18, 3.29, 31.14], [-0.01, 2.46, 29.0], [-0.01, 4.94, 29.02], [-5.85, 4.12, 26.87], [-1.18, 3.29, 26.85], [-0.01, 2.46, 24.65], [-0.01, 4.94, 24.68], [-5.87, 4.14, 22.46], [-1.16, 3.28, 22.47], [-0.01, 2.47, 20.06], [-0.01, 4.95, 20.11]], "largest_force_eV_per_A": 0.03}, "run_times": ["structure search with the learned potential PET-MAD and D3 (76 atoms): 104 s on 16 vCPUs (AMD EPYC).", "r²SCAN+rVV10 relaxation of a slab in our DFT code, 5 runs (36 to 76 atoms): 39 to 879 s each on 16 vCPUs (AMD EPYC, Intel Xeon).", "r²SCAN+rVV10 single point of a slab in our DFT code, 2 runs (76 atoms): 388 to 463 s each on 60 vCPUs (AMD EPYC, Intel Xeon).", "r²SCAN+rVV10 single point of a slab in our DFT code, 3 runs (36 to 40 atoms): 38 to 164 s each on 16 vCPUs (AMD EPYC, Intel Xeon)."]}